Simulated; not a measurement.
{"formula": "Ca4DyO(BO3)3", "space_group": "Cm", "property": "lattice thermal conductivity", "of": {"temperature_K": 600}, "method": {"name": "the phonons' Boltzmann equation with three-phonon, four-phonon and isotope scattering, and wave-like tunnelling between branches, on forces from r²SCAN", "program": "Our DFT code, phono3py 4.13 and FourPhonon 1.3, with our own scripts for the force constants", "known_error": "In our tests near 300 K, some in PBEsol, crystals that were too anharmonic for this method or had imaginary modes came out at 0.3 to 4 times the measured value."}, "notes": ["The crystal is taken as perfectly ordered, and any mixing of its elements on one kind of site, as in a solid solution, would usually lower the conductivity, and greatly if their masses differ widely.", "An element's sites are numbered in the order in which the structure lists them.", "Wavevectors q are in the reciprocal axes of the conventional cell.", "Our tests of these vibrations against measurement had no crystal with a partly filled 4f shell in the core.", "The remaining notes are on the crystal's structure and ground state.", "Dy is calculated as trivalent, with its 4f electrons held in the core, so their moment and levels are left out. Its PAW file is pslibrary's, regenerated with an added f projector that was set by agreement with VASP.", "The gap in r²SCAN is usually too narrow, but the 4f levels that are left out, above all Pr's and Tb's, can really lie inside a wide gap, and make the real one narrower still."], "caution": "Some of these results are doubtful; see the notes after them.", "structure": {"cell": {"a": 8.057, "b": 15.962, "c": 3.525, "beta": 101.24}, "sites": [["Ca", "4b", 0, 0.112, 0], ["Ca", "4b", 0.1206, 0.317, 0.3254], ["Dy", "2a", 0.3612, 0, 0.6748], ["B", "2a", 0.7315, 0, 0.372], ["B", "4b", 0.3085, 0.1937, 0.754], ["O", "2a", 0.1896, 0, 0.0958], ["O", "2a", 0.557, 0, 0.2755], ["O", "4b", 0.1498, 0.1727, 0.5572], ["O", "4b", 0.318, 0.4253, 0.4201], ["O", "4b", 0.3304, 0.2681, 0.9526], ["O", "4b", 0.4445, 0.1407, 0.7485]], "relaxed_in": "r²SCAN", "starting_structure": "a calculated one from the Open Quantum Materials Database"}, "values": {"conductivity_W_per_m_K": null}, "ground_state": {"method": "r²SCAN", "program": "our DFT code", "energy_above_hull_meV_per_atom": 3, "magnetic_order_without_4f_moments": "none"}, "notes_on_the_results": {"notes": ["The conductivity isn't settled, since at 600 K the calculated widths of its phonons are on average 13.4% of their frequencies, and we trust this perturbation theory only up to 8%. Without four-phonon scattering, whose calculated rates are unsure once they are so high, the mean width would be 6.8%. The fitted force constants give no imaginary phonon.", "The solution itself came to 1.20 W/(m K), as a mean over directions. That and the figures below may be far off, and count as no values. In our tests, crystals that were too anharmonic mostly came out at 0.4 to 0.9 times their measured conductivities, but CuI at 4 times. The force constants were fitted to the forces in 142 randomly displaced supercells, with Born charges found by perturbation theory in our DFT code with r²SCAN.", "By direction, the solution came to 1.15 W/(m K) along a, 1.19 along b and 1.23 along c, and its principal values are 1.13, 1.19 and 1.28. The lowest lies 24° from a.", "The heat capacity is 2.92 MJ/(m³ K). In displacements as large as classical thermal motion's, the cubic forces are 20% of the harmonic ones. The strongest bonds set that figure, which says little of a loosely held atom. Over all the modes, most of which carry little heat, the phonons' widths are on average 13.4% of their frequencies, and would be 6.8% without four-phonon scattering. Four-phonon collisions make 38% of the scattering of those that carry the heat.", "Half of the heat is carried by phonons below 81 cm⁻¹, and nine tenths below 412, in a spectrum that reaches 1362 and whose widest gap runs from 952 to 1232. Half is carried by free paths of over 1.1 nm, in modes that hold 1.2% of the heat capacity. Half is carried by phonons that are faster than 2.6 km/s, and half by those that live longer than 0.41 ps. These medians follow whichever modes still carry the heat, so more scattering can raise them.", "By frequency, in steps of 50 cm⁻¹ from zero, the shares of the heat are 32, 23, 9, 9, 6, 4, 2, 3, 4 and 2%, with 5% above 500. By branch, counted from the lowest at each wavevector, the first 6 carry 12, 26, 6, 11, 3 and 2%, and the other 48 together 40%.", "These are the 8 modes with the largest shares of the heat on this mesh of 390 wavevectors, each with its number of equivalent wavevectors, its frequency, speed and lifetime, and their joint share: branch 2 at q = (0, 0, 1/13), ×2, 27 cm⁻¹, 3.6 km/s, 6.4 ps, 3.2%; branch 2 at q = (0, 1/3, 0), ×2, 28 cm⁻¹, 4.0 km/s, 5.3 ps, 3.0%; branch 1 at q = (0, 1/3, 0), ×2, 18 cm⁻¹, 2.6 km/s, 12 ps, 3.0%; branch 2 at q = (0, 1/3, 1/13), ×4, 37 cm⁻¹, 3.4 km/s, 3.8 ps, 3.0%; branch 4 at q = (1/5, 0, 0), ×2, 58 cm⁻¹, 6.4 km/s, 1.6 ps, 3.0%; branch 2 at q = (1/5, 1/3, −1/13), ×4, 45 cm⁻¹, 3.4 km/s, 2.8 ps, 2.2%; branch 1 at q = (1/5, 1/3, 0), ×4, 34 cm⁻¹, 3.0 km/s, 3.4 ps, 2.2%; branch 1 at q = (0, 0, 1/13), ×2, 21 cm⁻¹, 2.9 km/s, 5.8 ps, 1.9%. The modes nearest Γ also stand for the longer waves that the mesh misses, so their shares, and those of the lowest frequencies, depend on the mesh. The four-phonon rates are sampled at random, so the lifetime and share of a mode that is scattered mostly that way can be far off.", "It would be 36% higher without four-phonon scattering, 2% higher with one isotope of each element, and the same by relaxation times, which treat every collision as resisting the flow. Tunnelling between modes gives 64% of it, or 0.76 W/(m K), which is left out of the shares of the heat above. Our own correction for the longest sound waves, which phono3py's mesh samples poorly, gives 5% of the conductivity. In grains of 100 nm, whose walls scatter every phonon, it is 1.17 W/(m K), or 98% as much. That includes 0.76 W/(m K) of tunnelling, which was calculated again with the walls' scattering added to the modes' widths. Of the heat in those grains, tunnelling aside, half is carried below 91 cm⁻¹ and nine tenths below 423, and the lowest three branches carry 41%. With tunnelling, the conductivity within such a grain is 1.13 W/(m K) along a, 1.16 along b and 1.20 along c. Tunnelling isn't calculated again for the mean values without four-phonon scattering and with one isotope of each element, but is held at 0.76 W/(m K).", "By the fitted force constants, the lowest optical mode at Γ is 57 cm⁻¹, with 47% of its kinetic energy on O (16% on O3 and 13% on O5), 31% on Ca (21% on Ca2) and 23% on Dy; and the lowest mode of the waves that double the cell, at q = (1/2, 1/2, 0), is 46 cm⁻¹, with 42% of its kinetic energy on Dy, 37% on O (11% on O5 and 11% on O2) and 19% on Ca (13% on Ca2). A mode can be low because its atoms are heavy, so these shares needn't show which atom is held most loosely.", "At 600 K its phonons are strongly damped. Heat then also shifts their frequencies, which is left out, and can change the value by a third or more. The 4f levels of Dy, which scatter phonons and hold heat in a real crystal, are left out.", "A separate calculation of its harmonic spectrum, by frozen waves, found no imaginary mode at its own wavevectors."]}, "run_times": {"this_property": ["Drawing of randomly displaced supercells: 2 s on 4 vCPUs (AMD EPYC).", "Our DFT code, r²SCAN single point, 110 runs: from 7 s (54 atoms, 2×2×2 k-mesh) to 27 s (90 atoms, 2×2×2 k-mesh) on 16 vCPUs, summing to 21 min.", "Our DFT code, r²SCAN single point, 36 runs: from 12 s (54 atoms, 4 k-points) to 29 s (72 atoms, 4 k-points) on 4 vCPUs (AMD EPYC), summing to 14 min.", "Our DFT code, r²SCAN DFPT permittivity and Born charges with their ground state (18 atoms, 48 k-points): 70 s on 16 vCPUs (AMD EPYC).", "phono3py and FourPhonon, phonon Boltzmann transport with three-phonon scattering and randomly sampled four-phonon processes, after a fit of force constants to given forces (18 atoms, 390 three-phonon q-points): 12 min on 16 vCPUs (AMD EPYC).", "Together these used 9.8 vCPU-hours."]}}